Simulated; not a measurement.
{"formula": "YbOCl", "space_group": "R-3m", "property": "a calculation that gave no result", "of": {"calculation": "a core-hole calculation", "settings": {"element": "O", "functional": "hse06"}}, "method": {"name": "a core-hole calculation in HSE06, for the crystal as relaxed in r²SCAN+rVV10", "program": "dft"}, "notes": ["The remaining notes are on the crystal's structure and ground state.", "r²SCAN binds trivalent Yb too weakly, by about 0.6 eV for each Yb atom beyond its usual error, and divalent YbCl₂ by 0.4, in our tests against measurement. It also puts Yb's filled 4f levels too high, which narrows the gap of a compound of divalent Yb or closes it.", "Beside the open 4f shell of trivalent Ce, Eu or Yb, the gap in r²SCAN+rVV10 usually opens at the 4f levels, and was 4 to 8 times too narrow in our tests on five oxides.", "r²SCAN+rVV10 can choose the wrong magnetic order, or give one to a crystal that really has none."], "caution": "The crystal's structure or ground state is in some doubt; see the notes after the results.", "structure": {"cell": {"a": 3.71, "c": 27.546}, "sites": [["Yb", "6c", 0, 0, 0.1157], ["O", "6c", 0, 0, 0.1968], ["Cl", "6c", 0, 0, 0.3872]], "relaxed_in": "r²SCAN+rVV10", "starting_structure": "a calculated one from the Materials Project"}, "ground_state": {"method": "r²SCAN+rVV10", "program": "dft", "energy_above_hull_meV_per_atom": 0, "magnetic_order": "ferromagnetic", "kind_of_order_is_decided_in_this_method": false}, "notes_on_the_results": {"notes": ["The electrons did not reach self-consistency.", "The remaining notes are on the crystal's structure and ground state.", "Only estimates put some other structures of this formula higher, so one may still be lower. They rest partly on a stored DFT result in the DFT code's r²SCAN, shifted by a fit to the scale of the DFT code's r²SCAN+rVV10, and partly on a structure that a learned potential relaxed, and DFT didn't.", "The magnetic order is undecided, since the lowest states are too close to rank with confidence.", "The gap depends on the order: in r²SCAN+rVV10 and on the same k-points, another state, with opposed spins and no net moment, has a gap that is 0.08 eV wider."]}, "run_times": {"this_calculation": ["HSE06 single point (6 atoms, 100 k-points, spin-polarised): 82 s on 16 vCPUs (AMD EPYC).", "PBEsol+U DFPT permittivity and Born charges with their ground state (6 atoms, 432 k-points, 576-point k-mesh for the field's response in a reduced basis, 1,536-point k-mesh for the sum of the electric susceptibility, spin-polarised): 4.2 min on 16 vCPUs (Intel Xeon).", "pydefect, image-charge correction: 2 s on 4 vCPUs (AMD EPYC).", "HSE06 ΔSCF core-level binding energy from a ground state and a core-hole run, with its SCF unconverged (54 atoms, 9 k-points, spin-polarised): 13 min on 32 vCPUs (Intel Xeon).", "Together these used 8.6 vCPU-hours."]}}